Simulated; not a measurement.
{"formula": "C18H14AuCl2PS", "space_group": "P-1", "property": "refractive index and optical absorption", "method": {"name": "r²SCAN+rVV10 by independent particles, moved to HSE06's gap, without excitons, local fields, phonons or spin–orbit coupling", "program": "dft", "known_error": "In our tests on three crystals of molecules or rare-gas atoms the refractive index was 6 to 9% too high, partly because their relaxed cells are denser than the measured ones."}, "notes": ["Local fields, which are strong in a molecule or a molecular ion, would lower the index most along its bonds, and can halve the birefringence. If p, d or f levels of Au form a band edge, spin–orbit coupling mixes them, which can brighten a weak or forbidden transition, though not one that parity forbids, and can shrink the spread between polarisations.", "The onsets rest on HSE06's gap, which is too narrow in such crystals, and leave out excitons, which lower a real edge and so take back much of that error, or reverse it. In our two tests, that gap lay 0.3 and 0.4 eV above the measured edge of absorption.", "Coordinates of k are in the reciprocal axes of the conventional cell.", "The remaining notes are on the crystal's structure and ground state.", "In a crystal of molecules, the gap in r²SCAN+rVV10 was typically 35 to 45% narrower than by G₀W₀ in our tests."], "values": {"refractive_index_at_long_wavelengths": 1.92, "electronic_permittivity": 3.67, "refractive_index_at_589_nm": 1.99, "refractive_index_at_589_nm_by_polarisation": {"at 35° from a": 1.84, "at 29° from c": 2.03, "at 25° from b": 2.08}, "birefringence_at_long_wavelengths": 0.205, "birefringence_at_589_nm": 0.241, "abbe_number": 18, "onset_of_direct_absorption_at_1_per_μm_eV": 3.6, "onset_above_band_gap_eV": 0.06, "onset_of_direct_absorption_at_10_per_μm_eV": 3.97, "direct_absorption_at_589_nm_per_μm": 0, "efficiency_of_an_ideal_solar_cell_0.5_μm_thick_by_direct_absorption_percent": 0.7}, "structure": {"cell": {"a": 7.953, "b": 9.09, "c": 12.416, "alpha": 98.8, "beta": 102.9, "gamma": 89.2}, "sites": [["Au", "2i", 0.1464, 0.1403, 0.1863], ["C", "2i", 0.1125, 0.3384, 0.6122], ["C", "2i", 0.1202, 0.2735, 0.7081], ["C", "2i", 0.119, 0.8087, 0.1605], ["C", "2i", 0.131, 0.6602, 0.1136], ["C", "2i", 0.1684, 0.9264, 0.1118], ["C", "2i", 0.1917, 0.628, 0.0164], ["C", "2i", 0.2115, 0.8639, 0.4072], ["C", "2i", 0.2303, 0.8916, 0.015], ["C", "2i", 0.2352, 0.9879, 0.4907], ["C", "2i", 0.2394, 0.441, 0.6107], ["C", "2i", 0.2407, 0.7432, 0.9675], ["C", "2i", 0.2563, 0.3098, 0.8018], ["C", "2i", 0.3157, 0.7395, 0.4198], ["C", "2i", 0.3599, 0.9863, 0.5886], ["C", "2i", 0.3732, 0.4788, 0.7041], ["C", "2i", 0.3819, 0.4127, 0.7993], ["C", "2i", 0.4392, 0.7389, 0.5182], ["C", "2i", 0.4592, 0.8611, 0.6028], ["P", "2i", 0.0406, 0.858, 0.2846], ["H", "2i", 0.0079, 0.3106, 0.5392], ["H", "2i", 0.0934, 0.5708, 0.1527], ["H", "2i", 0.157, 0.0851, 0.4782], ["H", "2i", 0.2001, 0.513, 0.9794], ["H", "2i", 0.2317, 0.4914, 0.5362], ["H", "2i", 0.263, 0.2585, 0.8761], ["H", "2i", 0.2701, 0.979, 0.9753], ["H", "2i", 0.2874, 0.7188, 0.8911], ["H", "2i", 0.299, 0.6436, 0.3542], ["H", "2i", 0.3796, 0.083, 0.6534], ["H", "2i", 0.4719, 0.56, 0.7042], ["H", "2i", 0.487, 0.4423, 0.8716], ["H", "2i", 0.4461, 0.1414, 0.3199], ["H", "2i", 0.5218, 0.644, 0.5294], ["S", "2i", 0.0603, 0.9363, 0.7278], ["Cl", "2i", 0.1281, 0.3801, 0.2919], ["Cl", "2i", 0.342, 0.2354, 0.0989]], "relaxed_in": "r²SCAN+rVV10", "starting_structure": "a measured one from the Crystallography Open Database"}, "ground_state": {"method": "r²SCAN+rVV10", "program": "dft", "energy_above_hull_meV_per_atom": 168, "magnetic_order": "none"}, "notes_on_the_results": {"notes": ["Every transition is moved up by 0.85 eV, which makes the least direct gap 3.56 eV, as in HSE06. The band gap in HSE06 is 3.54 eV, and without phonons nothing is absorbed between the two.", "The transition across r²SCAN+rVV10's least direct gap, at a point near k = (0.15, 0.01, 0.23), is forbidden or nearly so: its Kane energy 2|p|²/m is under 0.01 eV. The first transition at that point whose mean Kane energy is 1 eV or more lies 1.43 eV higher.", "Some polarisation reaches 1 per μm at 3.56 eV, and at 3.95 eV all of them do, a spread of 0.39 eV. The first polarisation lies at 38° from a and the last at 49° from c, 86° apart. In between, the strongest absorption falls back to 1.0 per μm, at 3.78 eV.", "Up to 11 eV, the mean ε₂, smoothed by 0.1 eV, has peaks of 1.8 at 4.1 eV, 7.9 at 5.5 eV, 2.2 at 8.0 eV and 2.8 at 9.4 eV."]}, "run_times": {"this_property": ["HSE06 single point with band energies (74 atoms, 8 k-points, bands at 6 k-points): 48 s on 32 vCPUs (Intel Xeon).", "r²SCAN+rVV10 single point with independent-particle optics (74 atoms, 24 k-points, 12-point k-mesh for the optics, 326 bands, k·p interpolation between the k-points): 37 s on 16 vCPUs (AMD EPYC).", "r²SCAN+rVV10 single point with independent-particle optics (74 atoms, 24 k-points, 1 k-point for the optics, 108 empty bands): 2.4 min on 16 vCPUs (Intel Xeon).", "Together these used 74 vCPU-minutes."]}}